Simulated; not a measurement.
{"formula": "SbTeI", "space_group": "C2/m", "property": "a calculation that gave no result", "of": "relaxed structure and ground state", "method": {"name": "HSE06", "program": "VASP 6.6.1", "in_general": "The crystal is relaxed with density functional theory in VASP, a plane-wave PAW code, using HSE06, a hybrid functional with a quarter of exact exchange at short range, with spin. DFT starts from a learned potential's guess (PET-MAD or PET-OMat) where that lies near the starting structure, and from the starting structure too where the guess goes far. A few collinear magnetic orders are tried wherever a moment survives, and the relaxation keeps the starting symmetry unless such an order lowers it. All this is at 0 K, for perfectly ordered crystals, without zero-point energy, spin–orbit coupling, a Hubbard U or long-range dispersion forces. VASP gives the energies, forces and stresses, and our own optimiser moves the atoms and the cell, with the stress corrected for the finite cutoff.", "caveats": ["It is sometimes given in P-1, a subgroup of this structure's C2/m."]}, "notes": ["Its times may leave out other runs that it had begun."], "structure": {"relaxed_in": null, "starting_structure": "a measured one from the Crystallography Open Database", "before_relaxation": {"space_group": "C2/m", "cell": {"a": 13.676, "b": 4.228, "c": 9.194, "beta": 128.59}, "sites": [["Sb", "4i", 0.1342, 0, 0.2534], ["Te", "4i", 0.174, 0, 0.5944], ["I", "4i", 0.4184, 0, 0.1365]]}}, "notes_on_the_results": {"notes": ["The electrons did not reach self-consistency."]}, "run_times": {"this_calculation": ["VASP, r²SCAN single point (6 atoms, 24 k-points, spin-polarised, light settings): 81 s on 4 vCPUs (Intel Xeon).", "The learned potential PET-OMat, finite-difference Hessian to precondition DFT's relaxation, 3 runs (6 atoms): 8 to 10 s each on 4 vCPUs (AMD EPYC), summing to 26 s.", "VASP, r²SCAN relaxation, 2 runs (6 atoms): 2.7 min (48 k-points, 4 steps) and 2.8 min (81 k-points, 3 steps) on 16 vCPUs (AMD EPYC).", "VASP, HSE06 relaxation, with its SCF unconverged (6 atoms, 10 k-points): 42 min on 16 vCPUs (Intel Xeon).", "VASP, check of an input that wasn't run, unfinished: 1 s on 16 vCPUs (AMD EPYC).", "Together these used 13 vCPU-hours."]}}